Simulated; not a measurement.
{"formula": "Mg3Zn13", "space_group": "Amm2", "property": "orbital make-up of the electronic states", "method": {"name": "r²SCAN, with Löwdin's projections of the states", "program": "our DFT code", "known_error": "In our tests on 61 crystals, our DFT code and VASP agreed within 0.05 eV on a centre and 1 point on a share nine times in ten, but another choice of orbitals often changes a share by 10 to 60% of itself, and typically moves a centre by 0.1 eV, or by 0.3 for an early metal's d and 0.7 for a metal's p."}, "notes": ["Our DFT code projects the states on free atoms' orbitals, made orthogonal by Löwdin's method, and our own script averages over energy, so counts and shares are approximate.", "A shell's centre is the mean energy of the middle 80% of its filled states, over all its element's atoms, and its marks are the means around their 10% and 90% points. Its count includes its share of the bonds, so a formally empty shell has one too.", "In our tests against measurement (in arXiv:1505.05245 and arXiv:2007.11150), r²SCAN put the d states of Zn and Cd 1.6 to 3.2 eV too high.", "Energies are from the Fermi level, and states are counted down to −17 eV. A shell may have gaps between its marks, so its centre is a mean and needn't be a level. Weight in a distant band can pull a mark far out, and the centre too.", "Densities of states are of both spins, and are converged to about 5%, except beside narrow peaks and in dips. Those at the Fermi level are averaged over about 0.1 eV, so beside a steep edge they take in its tail."], "caution": "Some of these results are doubtful; see the notes after them.", "structure": {"cell": {"a": 7.851, "b": 7.896, "c": 7.958}, "sites": [["Mg", "2a", 0, 0, 0], ["Mg", "4c", 0.2566, 0, 0.2698], ["Zn", "2a", 0, 0, 0.5192], ["Zn", "2b", 0.5, 0, 0.0101], ["Zn", "2b", 0.5, 0, 0.5215], ["Zn", "4c", 0.2562, 0, 0.7575], ["Zn", "4d", 0, 0.2498, 0.7561], ["Zn", "4e", 0.5, 0.2433, 0.7658], ["Zn", "8f", 0.2579, 0.2509, 0.5155]], "relaxed_in": "r²SCAN", "starting_structure": "a calculated one from the Alexandria database"}, "values": {"filled_shells": {"Zn 3d": {"electrons_per_atom": 10.0, "centre_eV": -7.79, "lower_mark_eV": -8.4, "upper_mark_eV": -7.3}}, "states_at_the_fermi_level_per_eV_per_atom": 0.3, "mean_states_per_eV_per_atom_in_ranges_from_the_fermi_level": {"−1.5 to 0 eV": 0.29, "−0.3 to 0 eV": 0.31, "0 to 0.3 eV": 0.29, "0 to 1.5 eV": 0.29}, "shares_at_the_fermi_level_percent": {"Zn 3d": 2, "the rest": 98}, "states_at_the_fermi_level_per_eV_per_atom_of_its_element": {"Zn 3d": 0.008}}, "ground_state": {"method": "r²SCAN", "program": "our DFT code", "energy_above_hull_meV_per_atom": 113, "magnetic_order": "none"}, "notes_on_the_results": {"notes": ["Within 1.5 eV of the Fermi level the density of states, per eV and atom and averaged over about 0.1 eV, is highest (0.32) at +0.60 eV. Within 1.5 eV of the Fermi level it is lowest (0.25) at +1.35 eV.", "The rest of the states lies in shells that aren't named, such as most elements' outer s, or in no orbital, as between the atoms. At the Fermi level it is so large that the named shells are a poor description. Most metals' empty p shells aren't projected on, so their neighbours' counts and shares take in part of that weight."]}, "run_times": {"this_property": ["Our DFT code, r²SCAN single point with density of states (16 atoms, 245 k-points, 1,296-point k-mesh for the density of states): 94 s on 16 vCPUs (Intel Xeon)."]}}